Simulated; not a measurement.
{"formula": "Ba2PuAmO6", "space_group": "Fm-3m", "property": "band gap", "method": {"name": "HSE06, without phonons or spin–orbit coupling", "program": "our DFT code", "known_error": "We have no test on such magnets, and in our tests on four magnetic dioxides of actinides HSE06 missed the measured gap by 0.3 eV on average."}, "notes": ["Whether the gap is direct is judged in the zone of the magnetic cell, which is twice as large as the crystal's primitive cell and folds its bands.", "With americium this gap may depend on the code: in our one test, of its diiodide, VASP's was 0.4 eV narrower than our DFT code's.", "HSE06 with spin–orbit coupling isn't set up here for magnets.", "Spin–orbit coupling, which is left out, splits a partly filled f shell, and may change this gap markedly.", "The remaining notes are on the crystal's structure and ground state.", "Nearly all the compounds of Am from which the hull is built are copies of like elements' compounds, so a missing competing phase is likelier than usual.", "A partly filled 5f shell has several states in r²SCAN, and a calculation can end in one that is up to 0.1 eV per atom above the lowest, with another gap and another ranking of the magnetic orders. In our tests against measurement, r²SCAN bound trivalent americium too weakly, by about 0.8 eV for each Am atom, and tetravalent by 0.4. So it can make americium divalent where it really isn't.", "The ground state's moments on plutonium and americium are the spins alone, without the orbital moments that spin–orbit coupling brings. The real moments on plutonium and americium, and their order, may be quite different, or they may vanish.", "The ground state's two gaps alone don't show whether spin–orbit coupling has inverted the bands.", "r²SCAN can choose the wrong magnetic order, or give one to a crystal that really has none."], "caution": "The crystal's structure or ground state is in some doubt; see the notes after the results.", "structure": {"cell": {"a": 8.787}, "sites": [["Ba", "8c", 0.25, 0.25, 0.25], ["Pu", "4a", 0, 0, 0], ["Am", "4b", 0.5, 0.5, 0.5], ["O", "24e", 0.2495, 0, 0]], "relaxed_in": "r²SCAN", "starting_structure": "a guess, made by putting other elements into another crystal's structure, with its cell estimated from like compounds, by learned potentials and a fit to DFT's volumes"}, "values": {"band_gap_eV": 2.53, "gap_type": "indirect, but nearly direct", "least_direct_gap_eV": 2.55, "band_gap_with_spin_orbit_eV": null}, "ground_state": {"method": "r²SCAN", "program": "our DFT code", "energy_above_hull_meV_per_atom": 42, "band_gap_eV": 0.32, "band_gap_with_spin_orbit_eV": 0.14, "magnetic_order": "antiferromagnetic"}, "notes_on_the_results": {"notes": ["The remaining notes are on the crystal's structure and ground state.", "In its magnetic order, a distortion strains the crystal by up to 0.8% and shifts atoms by up to 0.05 Å, which is averaged out in the structure that is given.", "r²SCAN puts the filled 5f levels of plutonium and americium too high and the empty ones too low, so the real gap may be much wider than r²SCAN's, as it was by 1.5 to 2 eV in our tests of three dioxides."]}, "run_times": {"this_property": ["Our DFT code, HSE06 single point with band energies, 2 runs (20 atoms, 32 k-points, bands at 4 k-points, spin-polarised): 8.4 to 10 min each on 16 vCPUs (Intel Xeon).", "Our DFT code, PBEsol+U single point, 2 runs (20 atoms, 8 k-points, spin-polarised): 12 to 17 s each on 4 vCPUs (Intel Xeon).", "Our DFT code, PBEsol+U search for the lowest filling of the orbitals (20 atoms, 8 k-points, spin-polarised, light settings): 1.8 min on 4 vCPUs (Intel Xeon).", "Together these used 5.2 vCPU-hours."]}}